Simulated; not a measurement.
{"material": "amorphous SiO₂/largely crystalline HfO₂ with an oxide layer of 50% Sc and 50% Zr", "family": "dipole layers between amorphous silica and largely crystalline hafnia", "design": {"dopant": "Sc", "codopant": "Zr", "share": 50}, "added_cations_1e14_per_cm2": {"Sc": 3.63, "Zr": 3.63}, "method": "Learned potentials made this structure. NEP89 quenched the two films, and PET-MAD relaxed them, and then, with every mass set to 25 u, melted the middle of the stack at 5000 K, held it at 3200 K for 4.5 ps, cooled it to 1400 K in 9 ps and then to 100 K, and relaxed it. r²SCAN at 500 eV (PAW, Γ point, dipole correction) then relaxed it for up to 12 steps, towards 0.12 eV/Å. Atoms tagged 0 stayed where the potentials put them, and those tagged 2 moved as one body. The undoped stacks' and crystalline oxides' values were calculated beforehand in the DFT code, with the same PAW files. A threshold shift is the vacuum step of a blank, which is the same stack with a layer of HfO₂, less this stack's.", "check_against_measurements": "This method missed its check: for six elements, differences between mean shifts were 0.32 V off, where 0.25 was allowed and predicting no change gives 0.44. That supports a large change's direction, and not its size. The other quantities are unchecked. Measured with Sc alone, in other stacks: −0.05 V for a whole film of its oxide, with fixed charge taken out (Adachi et al., ECS Transactions 11(4), 157, 2007). No measured shift was compared for Zr.", "limits": "There is no silicon channel, gate metal or fixed charge, and the layer was put at the interface by hand. The potentials have no explicit long-range electrostatics. PET-MAD's energies favour large dipoles more than r²SCAN's do, so it probably exaggerates differences between layers. The slab's free faces can set its gap. The melt's height is fixed by an assumed volume for each oxide, which the added thickness mostly repeats.", "note": "This is one small glass. Its step scatters from glass to glass by 0.6 to 1.2 V, depending on the layer, so only the mean of many is a prediction. A state's shares are as the DFT code divides it among the atoms, and another division would give other shares.", "zero_of_the_shifts": "The blank only adds HfO₂ to HfO₂, which should shift nothing, yet its vacuum step lies 0.26 ± 0.05 V from that of the stack with no layer, for an unknown cause. So the zero of these shifts is unsure by about that much, and those from the blank were mostly more negative than the measured ones. This layer's mean shift is negative from the blank and positive from the stack with no layer, so the calculation doesn't show which way it moves a threshold.", "threshold_shift_of_all_cells_V": {"mean": -0.01, "standard_error": 0.059, "cells": 127, "mean_from_the_stack_with_no_layer": 0.251}, "r2SCAN": {"vacuum_step_hafnia_less_silica_eV": -1.996, "slab_gap_eV": 3.958, "highest_filled_state_shares": {"O": 0.95, "Si": 0.0, "Hf": 0.04, "Zr": 0.01, "Sc": 0.0}, "lowest_empty_state_shares": {"O": 0.39, "Si": 0.0, "Hf": 0.61, "Zr": 0.01, "Sc": 0.0}, "threshold_shift_V": 0.3, "largest_force_left_eV_per_angstrom": 0.098, "dopants": {"Sc": {"effective_coordination_number": 4.89, "oxygen_bond_angstrom": 2.071, "share_of_its_oxygens_on_Si": 0.65, "share_of_its_oxygens_on_Hf": 0.29}, "Zr": {"effective_coordination_number": 5.14, "oxygen_bond_angstrom": 2.087, "share_of_its_oxygens_on_Si": 0.3, "share_of_its_oxygens_on_Hf": 0.6}}, "Si_O_Si_bridges": 41, "oxygens_on_one_Si": 14, "O_O_bonds": 0}, "structure_from_the_learned_potentials": {"cell_angstrom": [10.5, 10.5, 29.0], "elements": "O O O O O Si Si O O O O O O O Si O O Si O O O Si Si Si Si O O Si O O O Si O Si O O O O O O O Si O O O Si O Si O O Si Si O O Si O Si O O Si Si O O O Si O Si O O Si O Si O O O O Hf Hf O Hf Hf O O O O O O O O Hf O O Hf Hf O Hf O Hf Hf O O O Hf O Hf Hf O Hf O Hf O O O O Hf O Hf Hf O Hf O Hf O Hf O O O O O O O O O O O O O O O Hf Hf Hf O O O O O O Zr O Sc Sc Zr O O Zr O Zr O Sc O O O Sc O O", "tags": "0001000011000001111000010111010011111001001001101011111011010011100111102112122122111112222121222111112112221121221212221112111222121122212121121111111111111111111111", "positions_angstrom": [[8.595, 2.858, 5.277], [7.49, 2.323, 7.588], [4.572, 2.184, 7.872], [5.658, 9.429, 13.178], [8.938, 7.068, 8.529], [7.246, 3.088, 6.179], [4.482, 1.883, 6.283], [7.182, 4.684, 6.461], [3.358, 8.402, 13.522], [4.894, 0.268, 9.428], [0.291, 10.341, 7.942], [3.583, 8.041, 5.826], [9.866, 8.601, 6.236], [5.073, 6.066, 6.39], [10.054, 2.414, 5.88], [10.356, 4.68, 12.092], [2.197, 6.146, 12.126], [5.008, 1.895, 9.395], [3.938, 2.253, 10.537], [5.875, 2.416, 5.599], [7.478, 7.368, 6.427], [3.532, 6.531, 6.43], [8.811, 2.454, 8.51], [4.514, 8.51, 12.402], [6.568, 6.095, 6.964], [8.74, 3.718, 9.451], [2.157, 10.482, 10.208], [3.38, 3.617, 11.141], [2.935, 6.519, 7.95], [3.398, 4.701, 9.912], [10.207, 0.818, 5.542], [3.209, 9.513, 6.413], [4.329, 4.382, 12.231], [8.857, 7.772, 12.073], [9.046, 9.012, 13.133], [0.186, 1.031, 12.008], [8.931, 1.129, 9.404], [2.65, 5.409, 5.616], [6.499, 6.269, 8.585], [6.27, 2.848, 9.827], [4.184, 0.282, 6.038], [2.167, 3.931, 6.157], [1.054, 5.693, 9.786], [8.343, 9.506, 8.055], [10.048, 2.59, 7.49], [7.729, 6.647, 9.633], [4.567, 3.023, 15.262], [9.527, 10.202, 8.952], [7.506, 5.368, 10.688], [0.786, 3.398, 5.454], [3.74, 5.828, 12.669], [0.874, 10.246, 11.219], [10.17, 9.577, 10.295], [4.063, 8.894, 10.863], [0.729, 5.867, 11.392], [2.064, 4.099, 7.791], [3.544, 9.84, 9.604], [1.224, 9.336, 12.496], [1.741, 9.798, 5.818], [7.483, 3.71, 10.489], [8.673, 8.107, 7.26], [3.147, 9.31, 8.016], [10.251, 7.155, 11.506], [7.949, 9.463, 18.821], [5.64, 10.36, 14.568], [3.262, 2.797, 5.752], [2.335, 5.307, 8.862], [7.836, 7.837, 10.77], [6.961, 4.042, 14.392], [6.155, 2.747, 14.954], [8.253, 6.716, 13.206], [0.245, 10.005, 6.352], [3.889, 2.732, 23.656], [4.895, 2.713, 20.085], [9.712, 9.532, 15.753], [1.447, 2.731, 23.716], [9.051, 0.84, 19.535], [2.597, 4.481, 23.291], [9.097, 7.98, 21.702], [1.037, 2.699, 18.018], [0.008, 6.23, 22.192], [9.138, 9.736, 23.652], [5.0, 6.086, 20.033], [2.578, 6.474, 19.768], [1.704, 9.444, 15.511], [5.088, 9.838, 19.973], [2.322, 2.556, 19.653], [9.137, 2.735, 23.655], [6.696, 2.733, 23.709], [2.596, 0.98, 23.29], [6.376, 0.983, 21.891], [6.92, 2.756, 16.455], [7.843, 4.482, 23.283], [3.286, 4.461, 19.73], [1.447, 9.729, 23.715], [0.01, 2.732, 22.186], [9.099, 0.989, 21.698], [1.296, 6.578, 18.225], [3.505, 0.894, 19.582], [7.159, 4.242, 18.747], [4.805, 0.984, 17.905], [7.228, 1.331, 18.922], [2.596, 7.979, 23.292], [1.15, 1.515, 14.477], [8.459, 4.226, 15.998], [5.258, 6.233, 22.182], [6.372, 4.483, 21.892], [7.843, 7.982, 23.284], [5.418, 5.775, 16.442], [3.749, 4.768, 16.052], [3.849, 0.983, 21.704], [2.292, 8.354, 17.992], [6.696, 6.233, 23.708], [3.889, 9.735, 23.662], [9.113, 8.006, 19.568], [3.848, 7.987, 21.705], [3.659, 8.228, 19.582], [7.846, 0.983, 23.282], [1.125, 0.982, 21.9], [0.012, 9.73, 22.185], [10.269, 6.207, 19.953], [9.014, 4.601, 19.483], [4.431, 4.283, 18.09], [5.259, 2.732, 22.183], [8.354, 6.176, 16.069], [1.53, 4.594, 18.657], [9.926, 2.757, 19.955], [1.123, 4.483, 21.905], [1.449, 6.23, 23.723], [3.892, 6.233, 23.659], [10.191, 9.731, 20.08], [6.697, 9.733, 23.71], [10.157, 1.019, 17.894], [2.518, 9.801, 20.02], [9.094, 4.488, 21.699], [3.845, 4.487, 21.702], [9.138, 6.232, 23.663], [4.142, 0.223, 14.968], [1.124, 7.977, 21.903], [5.922, 2.68, 18.319], [5.258, 9.734, 22.186], [6.014, 6.068, 18.31], [9.71, 4.008, 17.639], [6.374, 7.984, 21.893], [2.134, 0.856, 17.592], [4.876, 6.911, 12.247], [3.455, 5.786, 14.284], [2.037, 3.259, 11.904], [6.159, 9.873, 17.974], [10.263, 7.921, 17.9], [2.803, 1.426, 15.628], [0.506, 2.781, 12.936], [0.747, 9.743, 17.25], [7.835, 6.534, 19.137], [0.256, 7.149, 14.593], [2.161, 7.567, 14.797], [2.242, 3.274, 16.497], [8.97, 7.792, 14.979], [6.398, 1.308, 14.256], [8.431, 4.674, 12.975], [6.386, 9.716, 15.921], [7.851, 3.148, 11.919], [2.276, 6.209, 16.478], [0.256, 10.252, 13.919], [5.284, 8.033, 18.178], [9.578, 3.78, 14.482]]}, "structure_after_r2SCAN": {"cell_angstrom": [10.5, 10.5, 29.0], "elements": "O O O O O Si Si O O O O O O O Si O O Si O O O Si Si Si Si O O Si O O O Si O Si O O O O O O O Si O O O Si O Si O O Si Si O O Si O Si O O Si Si O O O Si O Si O O Si O Si O O O O Hf Hf O Hf Hf O O O O O O O O Hf O O Hf Hf O Hf O Hf Hf O O O Hf O Hf Hf O Hf O Hf O O O O Hf O Hf Hf O Hf O Hf O Hf O O O O O O O O O O O O O O O Hf Hf Hf O O O O O O Zr O Sc Sc Zr O O Zr O Zr O Sc O O O Sc O O", "tags": "0001000011000001111000010111010011111001001001101011111011010011100111102112122122111112222121222111112112221121221212221112111222121122212121121111111111111111111111", "positions_angstrom": [[8.595, 2.858, 5.277], [7.49, 2.323, 7.588], [4.572, 2.184, 7.872], [5.636, 9.635, 12.898], [8.938, 7.068, 8.529], [7.246, 3.088, 6.179], [4.482, 1.883, 6.283], [7.182, 4.684, 6.461], [3.399, 8.606, 13.327], [4.876, 0.306, 9.451], [0.291, 10.341, 7.942], [3.583, 8.041, 5.826], [9.866, 8.601, 6.236], [5.073, 6.066, 6.39], [10.054, 2.414, 5.88], [10.324, 4.836, 12.026], [2.131, 6.385, 11.911], [5.006, 1.926, 9.408], [3.939, 2.306, 10.552], [5.875, 2.416, 5.599], [7.478, 7.368, 6.427], [3.532, 6.531, 6.43], [8.811, 2.454, 8.51], [4.555, 8.589, 12.225], [6.568, 6.095, 6.964], [8.745, 3.758, 9.393], [2.179, 10.424, 10.237], [3.307, 3.642, 11.141], [2.935, 6.519, 7.95], [3.383, 4.733, 9.92], [10.207, 0.818, 5.542], [3.209, 9.513, 6.413], [4.198, 4.474, 12.226], [8.737, 7.934, 11.94], [8.879, 9.221, 12.922], [0.2, 1.016, 11.864], [8.944, 1.136, 9.414], [2.65, 5.409, 5.616], [6.499, 6.269, 8.585], [6.3, 2.836, 9.88], [4.184, 0.282, 6.038], [2.167, 3.931, 6.157], [0.998, 5.722, 9.688], [8.343, 9.506, 8.055], [10.048, 2.59, 7.49], [7.712, 6.661, 9.606], [4.268, 3.289, 14.929], [9.527, 10.202, 8.952], [7.523, 5.376, 10.683], [0.786, 3.398, 5.454], [3.658, 5.98, 12.493], [0.873, 10.183, 11.189], [10.167, 9.532, 10.264], [4.097, 8.801, 10.676], [0.647, 6.0, 11.261], [2.064, 4.099, 7.791], [3.552, 9.838, 9.551], [1.095, 9.269, 12.518], [1.741, 9.798, 5.818], [7.543, 3.702, 10.48], [8.673, 8.107, 7.26], [3.147, 9.31, 8.016], [10.109, 7.237, 11.39], [7.586, 9.744, 18.396], [5.403, 10.656, 14.2], [3.262, 2.797, 5.752], [2.335, 5.307, 8.862], [7.702, 7.915, 10.655], [6.68, 4.316, 14.037], [5.849, 3.028, 14.576], [8.086, 6.928, 13.085], [0.245, 10.005, 6.352], [3.459, 3.03, 23.252], [4.512, 2.992, 19.686], [9.416, 9.879, 15.485], [1.017, 3.029, 23.312], [8.665, 1.14, 19.132], [2.167, 4.779, 22.887], [8.667, 8.278, 21.298], [0.679, 2.998, 17.613], [-0.422, 6.528, 21.788], [8.708, 10.034, 23.248], [4.594, 6.393, 19.639], [2.171, 6.76, 19.363], [1.444, 9.67, 15.221], [4.691, 10.146, 19.567], [1.923, 2.859, 19.274], [8.707, 3.033, 23.251], [6.266, 3.031, 23.305], [2.166, 1.278, 22.886], [5.946, 1.281, 21.487], [6.573, 2.975, 16.088], [7.413, 4.78, 22.879], [2.89, 4.77, 19.333], [1.017, 10.027, 23.311], [-0.42, 3.03, 21.782], [8.669, 1.287, 21.294], [0.922, 6.851, 17.778], [3.102, 1.193, 19.163], [6.83, 4.531, 18.25], [4.415, 1.298, 17.463], [6.821, 1.607, 18.556], [2.166, 8.277, 22.888], [0.814, 1.749, 14.318], [8.018, 4.542, 15.8], [4.828, 6.531, 21.778], [5.942, 4.781, 21.488], [7.413, 8.28, 22.88], [5.16, 5.964, 16.071], [3.415, 5.029, 15.746], [3.419, 1.281, 21.3], [1.884, 8.642, 17.661], [6.266, 6.531, 23.304], [3.459, 10.033, 23.258], [8.732, 8.287, 19.152], [3.418, 8.285, 21.301], [3.271, 8.5, 19.183], [7.416, 1.281, 22.878], [0.695, 1.28, 21.496], [-0.418, 10.028, 21.781], [9.89, 6.498, 19.564], [8.629, 4.907, 19.123], [4.083, 4.589, 17.741], [4.829, 3.03, 21.779], [7.926, 6.5, 15.94], [1.176, 4.889, 18.23], [9.519, 3.046, 19.606], [0.693, 4.781, 21.501], [1.019, 6.528, 23.319], [3.462, 6.531, 23.255], [9.801, 10.019, 19.67], [6.267, 10.031, 23.306], [9.809, 1.332, 17.535], [2.143, 10.096, 19.634], [8.664, 4.786, 21.296], [3.415, 4.785, 21.298], [8.708, 6.53, 23.259], [3.876, 0.506, 14.496], [0.694, 8.275, 21.499], [5.536, 2.967, 17.921], [4.828, 10.032, 21.782], [5.661, 6.377, 17.923], [9.375, 4.293, 17.327], [5.944, 8.282, 21.489], [1.805, 1.133, 17.266], [4.89, 6.976, 12.154], [3.209, 6.061, 14.042], [1.928, 3.302, 11.834], [5.783, 10.184, 17.608], [9.856, 8.172, 17.47], [2.58, 1.681, 15.327], [0.257, 2.881, 12.694], [0.422, 10.032, 16.939], [7.427, 6.811, 18.882], [-0.056, 7.386, 14.498], [1.894, 7.874, 14.311], [1.956, 3.525, 16.152], [8.687, 8.042, 14.838], [6.116, 1.611, 13.842], [8.328, 4.901, 12.837], [6.093, 10.061, 15.591], [8.094, 3.168, 11.871], [2.022, 6.538, 16.129], [0.003, 10.446, 13.773], [4.9, 8.325, 17.78], [9.301, 4.122, 14.422]]}, "run_times": ["melt and quench of 2 cells with the learned potential PET-MAD, 64 runs (166 atoms): 2,042 to 5,586 s each on 4 vCPUs (AMD EPYC, Intel Xeon).", "r²SCAN relaxation, 128 runs (166 atoms): 121 to 901 s each on 16 vCPUs (AMD EPYC, Intel Xeon).", "HSE06 single point, 4 runs (166 atoms): 577 to 1,641 s each on 16 vCPUs (AMD EPYC, Intel Xeon)."]}